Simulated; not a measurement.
{"formula": "La2SiP", "space_group": "Cmcm", "property": "relaxed structure and formation energy", "method": {"name": "r²SCAN+rVV10", "program": "dft", "known_error": "On compounds with a large volume per atom in our tests, it missed measured formation enthalpies by 0.06 eV per atom and volumes by 1.7% on average. Its competing phases and elements may have used any of our builds. Put on one zero, their energies agreed within 0.13 meV per atom in nine of ten, but about one magnetic run in fifty ended in another state."}, "notes": ["A learned potential took the relaxation's first steps, and DFT finished it. No distortion of lower symmetry was looked for, except any that an order of spins or orbitals brings, so the crystal may be unstable against one.", "The hull is built from a list of measured and predicted phases of these elements, in the same method. Most of those were relaxed by a learned potential and then loosely by DFT, which in a few left the potential's cell as it was.", "The states at the Fermi level are averaged over about 0.1 eV.", "A label such as La1 counts that element's sites, in the structure's order.", "The formation energy is relative to double hcp La, diamond Si and black P (measured enthalpies usually start from red P or else from white P, which lies higher).", "Our list of phases has no other structure of this formula, so none was compared."], "structure": {"cell": {"a": 4.413, "b": 24.031, "c": 4.088}, "sites": [["La", "4c", 0, 0.0677, 0.25], ["La", "4c", 0, 0.3107, 0.25], ["Si", "4c", 0, 0.4686, 0.25], ["P", "4c", 0, 0.188, 0.25]], "relaxed_in": "r²SCAN+rVV10", "before_relaxation": {"source": "a calculated one from the Alexandria database", "space_group": "Cmcm", "cell": {"a": 4.391, "b": 24.116, "c": 4.104}, "sites": [["La", "4c", 0, 0.0679, 0.25], ["La", "4c", 0, 0.3103, 0.25], ["Si", "4c", 0, 0.4691, 0.25], ["P", "4c", 0, 0.188, 0.25]]}}, "values": {"formation_energy_eV_per_atom": -1.308, "energy_above_hull_meV_per_atom": 14, "cohesive_energy_eV_per_atom": 5.51, "band_gap_eV": 0.0, "states_at_fermi_level_per_eV_per_atom": 0.42, "unenhanced_sommerfeld_coefficient_mJ_per_K2_per_mol_of_atoms": 1.0, "density_g_per_cm3": 5.16, "volume_Å3_per_atom": 27.09, "magnetic_order": "none", "dimensions_of_bonding": 3, "is_polar": false, "nearest_neighbours_Å": {"Si–Si": 2.54, "La–P": 2.89}, "neighbours": {"La1": "1 P at 2.89 Å, 6 Si (4 at 3.13 and 2 at 3.25 Å) and 2 La at 3.84 Å", "La2": "5 P (1 at 2.95 and 4 at 3.01 Å) and 1 Si at 3.79 Å [LaP₅ square pyramid]", "Si": "2 Si at 2.54 Å (107° apart) and 7 La (4 at 3.13, 2 at 3.25 and 1 at 3.79 Å)", "P": "6 La (1 at 2.89, 1 at 2.95 and 4 at 3.01 Å) [PLa₆ octahedron, angles 86 to 94°]"}, "lowest_mixture_of_other_formulas": [{"formula": "LaP", "space_group": "Fm-3m", "share_of_atoms": 0.5, "formation_energy_eV_per_atom": -1.819, "structure_is_from": "the Materials Project"}, {"formula": "LaSi", "space_group": "Cmcm", "share_of_atoms": 0.5, "formation_energy_eV_per_atom": -0.824, "structure_is_from": "the Materials Project"}], "energy_above_that_mixture_meV_per_atom": 14}, "notes_on_the_results": {"notes": ["Through its 1 P, La1 shares corners with 5 La (La–P–La 91 to 180°). Through its 5 P, La2 shares edges with 8 La, and corners with 9 La (La–P–La 91 to 180°). That count leaves out Si.", "The relaxed crystal is itself among the listed phases, one from Alexandria.", "No lower state came from starting with parallel spins."]}, "run_times": {"relaxation_and_ground_state": ["The learned potential PET-MAD, first guess at the structure, which DFT may not use (8 atoms): 10 s on 4 vCPUs (AMD EPYC).", "r²SCAN+rVV10 single point, 5 runs (8 atoms): from 6 s (144 k-points, light settings) to 16 s (42 k-points, spin-polarised) on 4 vCPUs, summing to 61 s.", "r²SCAN+rVV10 relaxation (8 atoms, 243 k-points, 5 steps): 26 s on 4 vCPUs (Intel Xeon 6975P-C).", "r²SCAN+rVV10 single point with band energies (8 atoms, 200 k-points, bands at 179 k-points): 6 s on 16 vCPUs (AMD EPYC).", "Together these used 8.1 vCPU-minutes."]}}